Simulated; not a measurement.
{"formula": "La5In3Br", "space_group": "P6_3/mcm", "property": "electric field gradients and quadrupole couplings", "method": {"name": "r²SCAN", "program": "dft", "known_error": "These runs use the DFT code's usual PAW data, as the ground state did."}, "notes": ["The gradients are for atoms at rest. Vzz is the tensor's principal value of largest size. A coupling is the size of eQVzz/h, for the isotope's tabulated quadrupole moment Q (Stone, IAEA, INDC(NDS)-0833, 2021). A site's number counts its element's sites in the structure's order.", "Spin–orbit coupling is left out, which can move the gradients at and beside In. In our tests it moved some heavy elements' by next to nothing, and Bi's in Bi₂Se₃ by over half.", "The gradients are those of the magnetic state, whose order, uneven filling of the orbitals or slight distortion can give a site a gradient or an asymmetry that the structure's symmetry forbids. Where it makes a site's atoms differ, the largest is given. An NQR line leaves out the hyperfine field of that order, which would split it."], "caution": "Some of these results are doubtful; see the notes after them.", "structure": {"cell": {"a": 9.797, "c": 7.008}, "sites": [["La", "4d", "1/3", "2/3", 0], ["La", "6g", 0.2671, 0, 0.25], ["In", "6g", 0.6106, 0, 0.25], ["Br", "2b", 0, 0, 0]], "relaxed_in": "r²SCAN", "starting_structure": "a measured one from the Crystallography Open Database"}, "values": {"sites": {"La1": {"Vzz_1e21_V_per_m2": 7.32, "asymmetry": 0.0, "isotope": "139La", "quadrupole_coupling_size_MHz": 36.5, "highest_NQR_line_MHz": 7.82}, "La2": {"Vzz_1e21_V_per_m2": -4.04, "asymmetry": 0.32, "isotope": "139La", "quadrupole_coupling_size_MHz": 20.1, "highest_NQR_line_MHz": 4.27}, "In": {"Vzz_1e21_V_per_m2": 6.1, "asymmetry": 0.64, "isotope": "115In", "quadrupole_coupling_size_MHz": 114, "highest_NQR_line_MHz": 18.3}, "Br": {"Vzz_1e21_V_per_m2": -3.52, "asymmetry": 0.0, "Vzz_axis": "along c (towards a neighbouring Br)", "isotope": "79Br", "quadrupole_coupling_size_MHz": 26.3, "highest_NQR_line_MHz": 13.2}}}, "ground_state": {"method": "r²SCAN", "program": "dft", "energy_above_hull_meV_per_atom": 0, "magnetic_order": "antiferromagnetic"}, "notes_on_the_results": {"notes": ["By Löwdin's projections in the DFT code, Br's p orbital along the axis of Vzz holds 1.76 electrons, and the two across it 1.73 each on average. These counts move charge from anions to cations, so they compare only between sites with like neighbours, and to about 0.03 electron. In our tests an imbalance of under 0.2 electron followed the gradient poorly.", "At La1, La2 and In, a coarser mesh of k-points may change the gradient by up to a quarter, or by 0.04 × 10²¹ V/m² where it is small.", "The remaining notes are on the crystal's structure and ground state.", "DFT often gives a metal weak moments that the real one lacks, so this one's may not be real."]}, "run_times": {"this_property": ["r²SCAN single point with electric field gradients (18 atoms, 441 k-points, spin-polarised): 11 min on 16 vCPUs (Intel Xeon).", "r²SCAN single point with electric field gradients on a coarser k-mesh as a check (18 atoms, 175 k-points, spin-polarised): 8.4 min on 4 vCPUs (Intel Xeon).", "r²SCAN single point, 2 runs (18 atoms, 175 k-points, spin-polarised): 2.4 to 2.8 min each on 16 vCPUs (AMD EPYC).", "Together these used 4.9 vCPU-hours."]}}